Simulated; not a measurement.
{"formula": "BiGe4Te5", "space_group": "Immm", "property": "plasma frequency and Fermi velocity", "method": {"name": "r²SCAN+rVV10", "program": "The DFT code and BoltzTraP2 26.3.1", "known_error": "In our tests on 28 metals, its plasma frequencies missed the measured ones by 13% in the median and were mostly too high, most of all in the magnets Fe and FeSn, at 1.7 and 2.6 times the measured."}, "notes": ["BoltzTraP2 interpolated the bands from 6992 irreducible k-points. The sums over the Fermi surface are at 300 K, without spin–orbit coupling. The plasma frequency is Drude's, unscreened. All electrons are taken to have one mean free path λ, which isn't calculated. Correlations that make electrons heavier are left out."], "structure": {"cell": {"a": 4.155, "b": 6.024, "c": 22.008}, "sites": [["Bi", "2a", 0, 0, 0], ["Ge", "4i", 0, 0, 0.2031], ["Ge", "4i", 0, 0, 0.3963], ["Te", "2d", 0.5, 0, 0.5], ["Te", "4j", 0.5, 0, 0.1104], ["Te", "4j", 0.5, 0, 0.3028]], "relaxed_in": "r²SCAN+rVV10", "starting_structure": "a calculated one from the Alexandria database"}, "values": {"plasma_frequency_eV": 4.21, "rms_fermi_velocity_1e5_m_per_s": 7.21, "resistivity_times_mean_free_path_1e-16_ohm_m2": 22.8, "lowest_plasma_frequency_eV": 3.87, "highest_plasma_frequency_eV": 4.78, "resistivity_times_mean_free_path_along_best_axis_1e-16_ohm_m2": 19.6, "resistivity_times_mean_free_path_along_worst_axis_1e-16_ohm_m2": 25.3}, "ground_state": {"method": "r²SCAN+rVV10", "program": "dft", "energy_above_hull_meV_per_atom": 121, "magnetic_order": "none"}, "notes_on_the_results": {"notes": ["The plasma frequency is 4.78 eV along c, 3.91 along b and 3.87 along a, with a root mean square of 4.21. On their own k-mesh, these sums have 0.36 states per eV and atom at the Fermi level.", "The resistivity times λ is 19.6 × 10⁻¹⁶ Ω m² along c, 24.5 along b and 25.3 along a, with a harmonic mean of 22.8.", "The remaining notes are on the crystal's structure and ground state.", "Spin–orbit coupling takes the ground state's density of states at the Fermi level from 0.37 to 0.21 per eV per atom."]}, "run_times": {"this_property": ["r²SCAN+rVV10 single point with band energies, 16 runs (10 atoms, 160 k-points): from 12 s (bands at 65 k-points) to 65 s (bands at 1,226 k-points) on 16 vCPUs, summing to 10 min.", "BoltzTraP2, band interpolation and Boltzmann transport, 5 runs (10 atoms): from 8 s (7 bands, 65 irreducible k-points) to 40 s (8 bands, 2,452 irreducible k-points) on 4 vCPUs (Intel Xeon), summing to 87 s.", "BoltzTraP2, band interpolation and Boltzmann transport (10 atoms, 8 bands, 6,992 irreducible k-points): 2.8 min on 32 vCPUs (AMD EPYC).", "Together these used 4.2 vCPU-hours."]}}